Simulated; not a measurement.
{"film": "amorphous Al₂SiO₅", "guest": "Mg", "method": "Plane-wave PAW DFT in our DFT code, at Γ, in fixed periodic cells with one added atom of the guest. Many starts were proposed by a learned potential, and r²SCAN found every structure here, with a cutoff of 330 eV, coarse grids and a held total spin. Energies are single points at those structures, with a free spin and the program's search for lower electronic states, in r²SCAN, r²SCAN+rVV10 and PBEsol at 570 eV, and in HSE06 and DD-PBE0 at 510 eV. (The cutoffs are smooth, and the program's warnings quote their upper ends, 10% higher.) Another method may prefer another site, spin or path than r²SCAN's. DD-PBE0 is PBE0 with 1/ε∞ of exact exchange, here 0.39. A full shell with a wide gap was tested for a magnetic state only in r²SCAN. There is no spin–orbit coupling, and no thermal or zero-point term. A cell's highest filled and lowest empty Kohn–Sham levels are given where they lie at the guest, shifted for its images, which can put them outside the gap.", "cells": "The film is modelled by 6 periodic cells, with no surface, which were chosen from 8 for a low energy, a wide gap and few dangling bonds. First the learned potential PET-MAD-S 1.6 quenched them from the melt at a median rate of about 70 K/ps, with springs to keep hot anions from pairing. r²SCAN, in an earlier build of our DFT code, then aged each by keeping whichever of over 100 local disturbances lowered it, and r²SCAN+rVV10 relaxed it to zero stress. This record uses 2 of them.", "check_against_measurements": "We found no measured energy of solution or charge level to check these against. Ten ions' bonds in silica, two silicate glasses and As₂Se₃ were a mean of 3.7% from those in X-ray absorption, and mostly too long, which missed our mark of 3%. The measured ions have compensating charges nearby, which these lack, and six are in a glass of another composition.", "known_errors": "Cells scatter by a median 0.14 eV, and in 10 trials another seed's first search moved the stablest energy by a mean of 0.15 eV (each about 6% of a typical one), and at worst by 0.65 eV. In cells four times as large, 9 energies at charge +1 moved by a mean of 0.02 eV (about 1%), 16 at +2 by 0.10 eV (2%), and 10 at higher charges by 0.25 eV (5%), and at worst by 0.53 eV. About a tenth of charged sites have a potential that is centred away from the guest, and can be further off. VASP's r²SCAN, at the same structures, differed from 21 energies of solution by a mean of 0.04 eV (1.5%). A search twice as hard found a site over 0.1 eV lower for 16 of 81 charges, and ended that much higher for 3. Real films have rarer and deeper sites, and other defects, than a few small cells do, and their density may differ.", "film_alone": {"atoms_in_a_cell": {"Al": 28, "O": 70, "Si": 14}, "density_g_per_cm3": 2.85, "r²SCAN_permittivity_at_Γ_as_a_median_of_three_cells": {"static": 6.53, "optical": 2.55}, "gap_at_Γ_eV": {"r²SCAN": 4.64, "r²SCAN+rVV10": 4.55, "PBEsol": 3.92, "HSE06": 5.75, "DD-PBE0": 7.94}}, "definitions": "An energy of solution is that of moving one atom from its own crystal (hcp Mg, relaxed in each semilocal method on a dense mesh), or from the vacuum, to the lowest site found in a cell. Any electrons go to or from the middle of that method's gap. A real contact sets another Fermi level, and each eV higher adds the charge × 1 eV, so a negative energy needn't mean that the metal dissolves. A charge is the whole cell's, and needn't be the guest's oxidation state. Its images are corrected by Kumagai and Oba's scheme. Charges from 0 to +2 were tried. A learned potential relaxed over 100 starts in a cell, in its voids and its bonds, and at each charge r²SCAN relaxed the lowest few and some others. In cell 1 r²SCAN also started from low sites found there for Mn, Mo and Ga. In cell 2 r²SCAN also started from low sites found there for Ir, Ru and Ni. The guest replaces no atom, so a slow reaction with the film could end lower. A charge has values only if r²SCAN leaves no loose electron, hole or spin in the film in at least half of the cells, though the film's own bonds may take up or give a pair of electrons. A level under 0 or over the gap lies in a band. Two of the film's atoms count as bonded up to 0.33 Å over their covalent radii's sum, unless both are Si, Ge, B or P and they share two or more N, O or C neighbours. A bond is listed as broken or made only if their distance also changes by over 0.5 Å, and a metal's contacts with metals, Si or Ge aren't listed.", "stablest_charge_at_mid-gap": {"r²SCAN": "+2", "r²SCAN+rVV10": "+2", "PBEsol": "+2", "HSE06": "+2", "DD-PBE0": "+2"}, "its_mean_energy_of_solution_eV": {"from_its_crystal": {"r²SCAN": -2.29, "r²SCAN+rVV10": -2.49, "PBEsol": -2.34}, "from_the_free_atom": {"r²SCAN": -4.0, "r²SCAN+rVV10": -4.31, "PBEsol": -4.05, "HSE06": -4.18, "DD-PBE0": -4.74}}, "mean_charge_levels_over_the_valence_edge_eV": {"r²SCAN": {"+2/0": 3.26}, "r²SCAN+rVV10": {"+2/0": 3.23}, "PBEsol": {"+2/0": 2.87}, "HSE06": {"+2/0": 4.11}, "DD-PBE0": {"+2/0": 5.49}}, "methods_agree_on": {"the_stablest_charge": true, "the_sign_from_its_crystal": true, "the_sign_from_the_free_atom": true}, "by_charge": {"0": {"mean_from_its_crystal_eV": {"r²SCAN": -0.41, "r²SCAN+rVV10": -0.57, "PBEsol": -0.51}, "mean_from_the_free_atom_eV": {"r²SCAN": -2.12, "r²SCAN+rVV10": -2.39, "PBEsol": -2.23, "HSE06": -1.7, "DD-PBE0": -1.69}, "r²SCAN_lowest_sites": {"cell 1": {"from_its_crystal_eV": -0.42, "film's_bonds_changed": {"broken": {"Al–O": 6, "Si–O": 1}, "made": {"Al–O": 6}}, "neighbours_Å": "O 2.02, O 2.06, O 2.06, O 2.13, O 2.35, O 2.39", "guest's_Bader_charge_e": 1.76, "cell's_moment_μB": 0, "atoms_within_3.6_Å_of_the_guest_xyz": "O 1.62 1.16 0.34; O -0.54 -1.92 -0.47; O -0.50 1.91 -0.57; O -1.68 0.30 1.27; O 1.61 -1.47 0.88; O 0.97 -0.72 -2.06; Si 1.13 2.34 -0.80; O -2.62 0.12 -1.01; Si -0.07 -1.95 -2.04; Al 2.77 -0.11 0.61; Al -2.27 1.79 -0.23; Al 0.32 -2.81 0.82; Al -2.98 -0.78 0.52; O -0.82 -2.38 2.15; O 1.65 1.80 -2.24; Al -1.56 1.12 2.84"}, "cell 2": {"from_its_crystal_eV": -0.41, "film's_bonds_changed": {"broken": {"Al–O": 2, "Si–O": 1}, "made": {"Si–O": 1}}, "neighbours_Å": "O 1.99, O 2.06, O 2.16, O 2.20, O 2.48", "guest's_Bader_charge_e": 1.78, "cell's_moment_μB": 0, "atoms_within_3.6_Å_of_the_guest_xyz": "O 1.00 -0.51 -1.65; O 1.57 -0.46 1.25; O -0.21 2.09 0.50; O -0.27 -2.05 0.74; O -2.35 0.64 0.44; Si 1.25 -2.09 1.37; Al -1.92 2.35 0.78; O -2.66 -0.46 -1.81; Al 1.21 2.97 1.05; Al 0.39 -0.97 -3.28; Al 2.64 -0.11 -2.27; Al 2.27 0.28 2.68; Al -3.21 -0.39 1.57; O 1.56 1.95 2.59"}}}, "+2": {"mean_from_its_crystal_eV": {"r²SCAN": -2.29, "r²SCAN+rVV10": -2.49, "PBEsol": -2.34}, "mean_from_the_free_atom_eV": {"r²SCAN": -4.0, "r²SCAN+rVV10": -4.31, "PBEsol": -4.05, "HSE06": -4.18, "DD-PBE0": -4.74}, "r²SCAN_lowest_sites": {"cell 1": {"from_its_crystal_eV": -2.14, "charge_correction_in_that_eV": 1.16, "film's_bonds_changed": {"broken": {"Al–O": 4, "Si–O": 1}, "made": {"Al–O": 2, "Si–O": 2}}, "neighbours_Å": "O 2.07, O 2.10, O 2.11, O 2.16, O 2.20", "guest's_Bader_charge_e": 1.78, "cell's_moment_μB": 0, "atoms_within_3.6_Å_of_the_guest_xyz": "O 0.20 -1.97 0.60; O -0.62 0.99 -1.74; O -1.77 0.99 0.59; O 1.64 -0.09 -1.41; O 0.66 1.53 1.44; Si 0.94 1.01 -2.33; Si 0.91 0.65 2.82; O -0.39 -0.35 3.00; O 1.88 -0.62 2.35; Al 0.52 -1.92 2.40; Al -1.81 2.55 -0.28; Si -2.91 0.18 1.42; Si 1.49 -2.91 0.07; O 1.19 -2.59 -1.71; O -1.20 -1.84 -2.65; O 1.45 2.50 -1.87; O 2.84 -1.97 -0.01; O -2.56 -1.28 2.08"}, "cell 2": {"from_its_crystal_eV": -2.44, "charge_correction_in_that_eV": 1.07, "film's_bonds_changed": {"broken": {"Al–O": 4, "Si–O": 1}, "made": {"Al–O": 2, "Si–O": 1}}, "neighbours_Å": "O 2.02, O 2.08, O 2.12, O 2.13, O 2.21", "guest's_Bader_charge_e": 1.79, "cell's_moment_μB": 0, "atoms_within_3.6_Å_of_the_guest_xyz": "O -0.46 1.96 -0.12; O -0.78 -1.14 -1.55; O 1.06 -1.80 0.38; O 1.31 0.16 -1.66; O -0.87 0.72 1.90; Si 0.50 -0.93 -2.56; O -2.02 -1.79 0.68; Si -0.83 2.31 1.45; Si -2.23 -1.67 -0.92; Al 2.61 -1.18 0.94; O 3.09 0.37 0.28; Si 0.59 -3.36 0.24; Si -1.26 -0.13 3.25; Al -0.85 3.10 -1.40; O -0.34 -1.43 3.24; O -3.22 -0.57 -1.44"}}}}, "charges_with_no_value": {"+1": "In r²SCAN an electron lies in the film, away from the guest, in most or all of the cells."}, "doubts": ["Some of these results are doubtful; see the notes after them."], "notes_on_the_results": {"doubts": ["At charge 0 in cell 2, in r²SCAN, r²SCAN+rVV10, PBEsol and HSE06, an electron lies in the film, away from the guest.", "At charge +2 in cell 1, the film ends 0.13 eV lower in r²SCAN once the guest is taken out again, and that gain isn't counted."]}, "run_times": ["the guest's starting places, by geometry alone, 2 runs: 20 to 21 s each on 4 vCPUs (Intel Xeon).", "relaxations with a learned potential, and not DFT, 12 runs (113 atoms): 6 to 19 s each on one shared H100.", "relaxations at each charge, in r²SCAN at the searches' cutoff, in our DFT code, 2 runs (113 atoms): 467 to 649 s each on 8 vCPUs (AMD EPYC).", "relaxations at each charge, in r²SCAN at the searches' cutoff, in our DFT code, 6 runs (113 atoms): 11 to 150 s each on 4 vCPUs (AMD EPYC, AMD EPYC 9755).", "relaxations of the film with the guest taken out, in r²SCAN at the searches' cutoff, in our DFT code, 4 runs (112 atoms): 114 to 336 s each on 4 vCPUs (AMD EPYC 9755).", "single points in r²SCAN, with the search for lower states, in our DFT code, 3 runs (112 atoms): 47 to 150 s each on 8 vCPUs (AMD EPYC 9755).", "single points in r²SCAN, then r²SCAN+rVV10, then PBEsol, with the search for lower states, in our DFT code, 6 runs (112 to 113 atoms): 40 to 131 s each on 8 vCPUs (AMD EPYC, AMD EPYC 9755).", "single points in HSE06, then DD-PBE0, with the search for lower states, in our DFT code, 2 runs (112 atoms): 13 to 15 s each on one H200.", "single points in HSE06, then DD-PBE0, with the search for lower states, in our DFT code, 4 runs (113 atoms): 14 to 23 s each on one H100.", "the free atom in r²SCAN, in our DFT code (1 atoms): 39 s on 8 vCPUs (AMD EPYC).", "the free atom in r²SCAN+rVV10, in our DFT code (1 atoms): 51 s on 8 vCPUs (AMD EPYC).", "the free atom in PBEsol, in our DFT code (1 atoms): 7 s on 8 vCPUs (AMD EPYC).", "the free atom in HSE06, in our DFT code (1 atoms): 27 s on 8 vCPUs (AMD EPYC).", "the free atom in DD-PBE0, in our DFT code (1 atoms): 55 s on 8 vCPUs (Intel Xeon).", "the guest's own crystal, relaxed in r²SCAN, in our DFT code (2 atoms): 18 s on 8 vCPUs (AMD EPYC).", "the guest's own crystal, relaxed in r²SCAN+rVV10, in our DFT code (2 atoms): 13 s on 8 vCPUs (AMD EPYC).", "the guest's own crystal, relaxed in PBEsol, in our DFT code (2 atoms): 9 s on 8 vCPUs (AMD EPYC)."]}